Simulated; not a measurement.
{"series": "W(cyclo[CCHCHCHCHCH])(C6H6)* (C6H6 is benzene, C6H6), on the clean faces of conductors", "what_changes": "the face", "about": "These values are gathered from the members' own records, and the series may have further members that aren't given here. A pair of members is compared in the methods that have both. The methods disagree on it if two put it in opposite orders, each by more than any stated margin, and it's otherwise too close to tell if one is within that margin. Signs are counted likewise. A percentage is null where the mean size is within the margin. Agreement between methods doesn't show that they're right.", "quantities": [{"quantity": "the energy of W(solid) + 12 CH4(g) → W(cyclo[CCHCHCHCHCH])(C6H6)* + 18.5 H2(g), in eV", "methods_and_checks": ["Plane-wave PAW DFT. rev-vdW-DF2 made the structures and vibrations, from starts that learned potentials proposed, and r²SCAN+rVV10, optB88-vdW and RPBE are single points on those structures. optB88-vdW is close kin to rev-vdW-DF2, so their agreement shows little, and RPBE has no dispersion, so it binds large fragments too weakly. A star marks what is adsorbed. Each fragment is alone in its cell on a clean face, where a film that grows is crowded and rough. Energies are electronic, with no zero-point energy unless they say so. Against 9 binding energies of H, O and small molecules on Ru, Rh and Ir, derived from measurements, the mean absolute error was 0.33 eV (29% of the mean size) in rev-vdW-DF2, 0.49 (43%) in r²SCAN+rVV10, 0.33 (29%) in optB88-vdW and 0.29 (25%) in RPBE. In rev-vdW-DF2, all of them were too strong. RPBE's error is mostly that of NH₃ and two alkanes, which it binds too weakly or not at all. In rev-vdW-DF2, 7 differences between them of over 0.2 eV (0.61 on average) were 25% off, and 100% had the right sign. So rev-vdW-DF2 missed our pass mark (0.2 eV and 25%, with differences under 50% off and 85% right in sign). Trends between faces are barely tested. No measured case had a halogen, a precursor or a large ligand, or was on Mo or a compound. In all 26 whole reactions that were checked against tabulated enthalpies (of metal halides, carbonyls and RuO₄), all four methods put the way from the gaseous precursor to the film too far uphill, by a mean 1.6 to 1.9 eV a molecule (47% to 57% of the mean size). Their spread doesn't show this error, and how it's shared among the steps is unknown."], "members": [{"member": "W(110)", "note": "It has a ring that lies on the slab, and holds its W by only one carbon, so it's well on the way to splitting.", "rev-vdW-DF2": 9.39, "r²SCAN+rVV10": 10.64, "optB88-vdW": 9.62, "RPBE": 13.71}, {"member": "tetragonal WSi₂(112)", "rev-vdW-DF2": 12.43, "r²SCAN+rVV10": 14.05, "optB88-vdW": 12.25, "RPBE": 15.55}], "agreement": {"margin": 0.05, "all methods but RPBE": {"on_each_member's_sign": {"agree": 2, "disagree": 0}, "on_each_pair's_order": {"agree": 1, "disagree": 0}}, "all methods": {"on_each_member's_sign": {"agree": 2, "disagree": 0}, "on_each_pair's_order": {"agree": 1, "disagree": 0}}, "r²SCAN+rVV10 against rev-vdW-DF2": {"on_each_member's_sign": {"agree": 2, "disagree": 0}, "on_each_pair's_order": {"agree": 1, "disagree": 0}, "mean_difference": 1.44, "mean_absolute_difference_as_percent_of_the_mean_size": 13.2, "mean_absolute_difference_in_changes_between_members_as_percent_of_their_mean_size": 12.2}, "optB88-vdW against rev-vdW-DF2": {"on_each_member's_sign": {"agree": 2, "disagree": 0}, "on_each_pair's_order": {"agree": 1, "disagree": 0}, "mean_difference": 0.025, "mean_absolute_difference_as_percent_of_the_mean_size": 1.9, "mean_absolute_difference_in_changes_between_members_as_percent_of_their_mean_size": 13.5}, "RPBE against rev-vdW-DF2": {"on_each_member's_sign": {"agree": 2, "disagree": 0}, "on_each_pair's_order": {"agree": 1, "disagree": 0}, "mean_difference": 3.72, "mean_absolute_difference_as_percent_of_the_mean_size": 34.1, "mean_absolute_difference_in_changes_between_members_as_percent_of_their_mean_size": 39.5}}}]}